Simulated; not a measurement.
{"series": "RuO(OH)* + H* → RuO* + H2O*, on the clean faces of conductors", "what_changes": "the face", "about": "These values are gathered from the members' own records, and the series may have further members that aren't given here. A pair of members is compared in the methods that have both. The methods disagree on it if two put it in opposite orders, each by more than any stated margin, and it's otherwise too close to tell if one is within that margin. Signs are counted likewise. A percentage is null where the mean size is within the margin. Agreement between methods doesn't show that they're right.", "quantities": [{"quantity": "the reaction's energy, in eV", "methods_and_checks": ["Plane-wave PAW DFT. rev-vdW-DF2 made the structures and vibrations, from starts that learned potentials proposed, and r²SCAN+rVV10, optB88-vdW and RPBE are single points on those structures. optB88-vdW is close kin to rev-vdW-DF2, so their agreement shows little, and RPBE has no dispersion, so it binds large fragments too weakly. A star marks what is adsorbed. Each fragment is alone in its cell on a clean face, where a film that grows is crowded and rough. Energies are electronic, with no zero-point energy unless they say so. Against 9 binding energies of H, O and small molecules on Ru, Rh and Ir, derived from measurements, the mean absolute error was 0.33 eV (29% of the mean size) in rev-vdW-DF2, 0.49 (43%) in r²SCAN+rVV10, 0.33 (29%) in optB88-vdW and 0.29 (25%) in RPBE. In rev-vdW-DF2, all of them were too strong. RPBE's error is mostly that of NH₃ and two alkanes, which it binds too weakly or not at all. In rev-vdW-DF2, 7 differences between them of over 0.2 eV (0.61 on average) were 25% off, and 100% had the right sign. So rev-vdW-DF2 missed our pass mark (0.2 eV and 25%, with differences under 50% off and 85% right in sign). Trends between faces are barely tested. No measured case had a halogen, a precursor or a large ligand, or was on Mo or a compound. In all 26 whole reactions that were checked against tabulated enthalpies (of metal halides, carbonyls and RuO₄), all four methods put the way from the gaseous precursor to the film too far uphill, by a mean 1.6 to 1.9 eV a molecule (47% to 57% of the mean size). Their spread doesn't show this error, and how it's shared among the steps is unknown."], "members": [{"member": "CsCl-type RuSi(110)", "rev-vdW-DF2": 0.5, "r²SCAN+rVV10": 0.64, "optB88-vdW": 0.51, "RPBE": 0.13}, {"member": "Ru(0001)", "rev-vdW-DF2": 0.81, "r²SCAN+rVV10": 0.96, "optB88-vdW": 0.79, "RPBE": 0.42}, {"member": "Ru(10-11)", "rev-vdW-DF2": 0.95, "r²SCAN+rVV10": 1.04, "optB88-vdW": 0.94, "RPBE": 0.74}, {"member": "Ru(10-15)", "rev-vdW-DF2": 0.37, "r²SCAN+rVV10": 0.43, "optB88-vdW": 0.38, "RPBE": 0.23}, {"member": "RuAl(100)", "rev-vdW-DF2": 1.01, "r²SCAN+rVV10": 1.1, "optB88-vdW": 1.13, "RPBE": 1.04}, {"member": "RuAl(110)", "rev-vdW-DF2": 1.18, "r²SCAN+rVV10": 1.33, "optB88-vdW": 1.27, "RPBE": 0.66}], "agreement": {"margin": 0.05, "all methods but RPBE": {"on_each_member's_sign": {"agree": 6, "disagree": 0}, "on_each_pair's_order": {"agree": 15, "disagree": 0}}, "all methods": {"on_each_member's_sign": {"agree": 6, "disagree": 0}, "on_each_pair's_order": {"agree": 12, "disagree": 3}}, "r²SCAN+rVV10 against rev-vdW-DF2": {"on_each_member's_sign": {"agree": 6, "disagree": 0}, "on_each_pair's_order": {"agree": 15, "disagree": 0}, "mean_difference": 0.113, "mean_absolute_difference_as_percent_of_the_mean_size": 14.1, "mean_absolute_difference_in_changes_between_members_as_percent_of_their_mean_size": 11.9}, "optB88-vdW against rev-vdW-DF2": {"on_each_member's_sign": {"agree": 6, "disagree": 0}, "on_each_pair's_order": {"agree": 15, "disagree": 0}, "mean_difference": 0.0333, "mean_absolute_difference_as_percent_of_the_mean_size": 5.4, "mean_absolute_difference_in_changes_between_members_as_percent_of_their_mean_size": 17.5}, "RPBE against rev-vdW-DF2": {"on_each_member's_sign": {"agree": 6, "disagree": 0}, "on_each_pair's_order": {"agree": 12, "disagree": 3}, "mean_difference": -0.267, "mean_absolute_difference_as_percent_of_the_mean_size": 34.4, "mean_absolute_difference_in_changes_between_members_as_percent_of_their_mean_size": 64.0}}}, {"quantity": "the barrier, as the rise from the reactants to the highest of them, the top and the products, in eV", "methods_and_checks": ["Plane-wave PAW DFT. rev-vdW-DF2 made the structures and vibrations, from starts that learned potentials proposed, and r²SCAN+rVV10, optB88-vdW and RPBE are single points on those structures. optB88-vdW is close kin to rev-vdW-DF2, so their agreement shows little, and RPBE has no dispersion, so it binds large fragments too weakly. A star marks what is adsorbed. Each fragment is alone in its cell on a clean face, where a film that grows is crowded and rough. Energies are electronic, with no zero-point energy unless they say so. Against 15 barriers of small molecules on Ru, Rh, Ir and NiAl, derived from measurements (three are those of functionals that match molecular beams, one of them RPBE), the mean absolute error was 0.41 eV (46% of the mean size) in rev-vdW-DF2, 0.50 (55%) in r²SCAN+rVV10, 0.35 (39%) in optB88-vdW and 0.16 (18%) in RPBE. On average rev-vdW-DF2 put the 7 from the gas 0.56 eV (77%) too low, the 5 splittings on the surface 0.29 eV (31%) too low and the 3 recombinations 0.28 eV (22%) too high. In rev-vdW-DF2, 29 differences between them of over 0.2 eV (0.87 on average) were 58% off, and 86% had the right sign. So rev-vdW-DF2 missed our pass mark (0.2 eV and 25%, with differences under 50% off and 85% right in sign). RPBE met it. Trends between faces are barely tested. No measured case had a halogen, a precursor or a large ligand, or was on Mo or a silicide. In all 26 whole reactions that were checked against tabulated enthalpies (of metal halides, carbonyls and RuO₄), all four methods put the way from the gaseous precursor to the film too far uphill, by a mean 1.6 to 1.9 eV a molecule (47% to 57% of the mean size). Their spread doesn't show this error, and how it's shared among the steps is unknown."], "members": [{"member": "CsCl-type RuSi(110)", "r²SCAN+rVV10": 1.4, "optB88-vdW": 1.14, "RPBE": 1.18}, {"member": "Ru(0001)", "note": "The saddle's mode hardly changes the reacting Ru–O or O–H distance, so it's mainly another motion, such as a turn, a slide or an approach to the slab. ", "rev-vdW-DF2": 1.17, "r²SCAN+rVV10": 1.23, "optB88-vdW": 1.16, "RPBE": 1.04}, {"member": "Ru(10-11)", "rev-vdW-DF2": 1.2, "r²SCAN+rVV10": 1.36, "optB88-vdW": 1.23, "RPBE": 1.09}, {"member": "Ru(10-15)", "rev-vdW-DF2": 1.49, "r²SCAN+rVV10": 1.66, "optB88-vdW": 1.5, "RPBE": 1.55}, {"member": "RuAl(100)", "note": "On the lowest proposed path DFT couldn't converge this step's saddle, so the barrier is only an estimate, which may be too high or too low. The minimum just after the top lies 0.26 eV below the products apart, so the way back from there is that much higher.", "rev-vdW-DF2": 1.12, "r²SCAN+rVV10": 1.31, "optB88-vdW": 1.24, "RPBE": 1.3}, {"member": "RuAl(110)", "r²SCAN+rVV10": 1.91, "optB88-vdW": 1.84, "RPBE": 1.68}]}]}